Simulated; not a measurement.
{"material": "amorphous Ge₃₈As₂₈Se₃₄", "family": "infrared chalcogenide glasses", "design": {"base": "Se", "second": "As", "second_percent": 28, "third": "Ge", "third_percent": 38, "fourth": null, "fourth_percent": 0}, "nominal_atomic_percent": {"As": 28.0, "Ge": 38.0, "Se": 34.0}, "method": "One cell of this glass, which learned potentials quenched from the melt and DFT then relaxed. One cell's values scatter about the glass's. The melts were cooled under a load, which was chosen to bring six trial glasses near their measured densities. So fast a quench leaves more disorder than a real glass has, and the composition may really crystallise or unmix. VASP then calculated the cells in r²SCAN+rVV10 at one k-point, without spin. A learned potential proposes how the ions follow a strain or a field, and directions in which it slides are pinned. That can leave one cell's modulus a fifth too high. The moduli are Voigt's averages, an upper bound. Neighbours are counted within 0.4 Å of the sum of their covalent radii but not across four-membered rings, and their means are over the atoms. The mean bond length averages each kind of bond's median. The formation energy is from the elements' crystals and molecules, with no correction. The electrons' responses are plain r²SCAN's. The spectrum is of independent electrons on a finer mesh, with the empty bands raised by HSE06's shift. Tauc's line is fitted where α is 100,000 to 400,000 per cm. The index is at 1550 nm, from that spectrum alone. The index leaves out the defects' absorption, below the Tauc gap or under 0.25 eV in r²SCAN. A nearly gapless cell's index can be a fifth from the others'.", "check_against_measurements": {"summary": "Against measurements on chalcogenide films and glasses, this method's mean error, and its root-mean-square error in a change, were: density 3% low and 4% (32 cases, and 1 with no value); Young's modulus 14% low and 20% (32 cases); index 7% high and 11% (18 cases); dielectric constant κ 4% high and 24% (8 cases, and 2 with no value); Tauc gap 22% low and 29% (27 cases). Over amorphous materials of all sorts, they were 1% high and 2% for 50 bond lengths, and 1% high and 13% for 53 coordination numbers. Between like materials the Tauc gap did no better than predicting no change. There were too few cases to judge dielectric constant κ. No formation energy or thermal conductivity was compared.", "properties": {"density": {"bar": "met", "least_change_taken_as_resolved": "10%"}, "Young's modulus": {"bar": "missed, with an error in a change of 20%, against a bar of 13% and 44% for predicting no change", "least_change_taken_as_resolved": "22%"}, "refractive index": {"bar": "missed, with an error in a change of 11%, against a bar of 3.5% and 22% for predicting no change", "least_change_taken_as_resolved": "13%"}, "mean bond length": {"bar": "missed, with an error in a change of 2.7% among films, against a bar of 2% and 22% for predicting no change", "least_change_taken_as_resolved": "4%"}, "mean coordination number": {"bar": "missed, with an error in a change of 13% (15% among films), against a bar of 10% and 69% for predicting no change", "least_change_taken_as_resolved": "17%"}}, "failed": {"Tauc gap, between like materials": "an error in a change of 29%, against a bar of 9% and 24% for predicting no change"}}, "atoms_in_the_cell": {"As": 28, "Ge": 38, "Se": 34}, "density_g_per_cm3": 4.904, "youngs_modulus_gpa": 35.536, "mean_coordination": 3.06, "mean_bond_length_angstrom": 2.48, "formation_energy_ev_per_atom": -0.051, "refractive_index": 4.129, "tauc_gap_ev": 0.645, "bulk_modulus_gpa": 25.872, "shear_modulus_gpa": 13.979, "hse06_gap_between_levels_at_gamma_ev": 0.864, "failures": ["It gave no response to a field. Its Born charges missed their sum rule by over 0.1 e an atom, as a stalled run's can, and it is left out."], "structure_from_the_learned_potential": {"cubic_cell_side_angstrom": 13.674, "positions_angstrom": {"As": [[1.469, 4.504, 0.846], [7.757, 12.283, 2.06], [3.02, 1.834, 1.432], [0.248, 7.227, 3.972], [3.869, 4.843, 7.92], [8.743, 12.405, 8.176], [12.812, 1.51, 2.284], [5.627, 4.565, 9.615], [6.772, 13.069, 11.578], [6.961, 0.836, 2.716], [4.277, 5.821, 0.691], [4.305, 4.187, 11.648], [5.187, 1.325, 9.202], [9.829, 1.312, 5.25], [11.965, 2.639, 5.203], [4.872, 0.112, 1.37], [3.745, 1.798, 11.253], [8.611, 2.344, 1.587], [10.136, 12.44, 2.721], [1.002, 6.435, 13.075], [4.243, 6.177, 3.137], [5.805, 5.587, 6.598], [3.565, 7.927, 10.954], [4.991, 2.137, 5.087], [1.579, 9.908, 6.878], [1.035, 0.186, 1.213], [11.858, 3.605, 7.452], [12.456, 11.921, 9.903]], "Ge": [[9.957, 11.446, 10.216], [12.452, 7.45, 1.612], [5.117, 11.031, 10.905], [5.412, 8.049, 6.585], [10.618, 0.79, 1.354], [3.937, 10.057, 6.186], [5.512, 1.06, 12.859], [5.706, 6.915, 10.324], [7.216, 2.837, 13.249], [5.643, 4.501, 4.392], [1.648, 1.521, 7.854], [8.154, 4.418, 3.701], [7.804, 1.063, 9.857], [7.191, 11.271, 5.028], [6.589, 5.303, 0.08], [3.444, 11.265, 0.539], [12.098, 8.418, 9.151], [12.533, 12.489, 12.293], [1.363, 9.349, 4.461], [9.838, 5.078, 0.423], [12.885, 3.652, 1.109], [1.223, 5.112, 8.918], [3.916, 2.469, 7.313], [2.389, 5.723, 11.107], [8.353, 12.405, 13.31], [13.642, 0.978, 6.046], [4.397, 12.637, 8.953], [11.678, 10.558, 4.645], [9.62, 4.537, 7.019], [8.916, 7.787, 7.672], [5.501, 8.476, 2.782], [12.53, 5.801, 12.131], [0.031, 6.423, 6.439], [10.479, 0.166, 7.299], [10.698, 10.611, 1.161], [1.833, 5.599, 3.086], [4.042, 8.135, 13.363], [2.841, 2.035, 3.921]], "Se": [[0.088, 10.985, 3.395], [10.811, 7.171, 13.025], [9.082, 10.151, 13.164], [8.944, 5.642, 8.953], [5.198, 12.061, 6.556], [0.919, 2.775, 9.728], [12.451, 12.615, 6.601], [13.658, 9.844, 10.18], [12.03, 8.323, 6.76], [3.655, 10.051, 3.776], [9.355, 6.049, 5.213], [6.56, 8.587, 8.679], [7.977, 6.255, 1.886], [11.125, 1.802, 8.892], [8.381, 3.046, 11.23], [11.977, 3.511, 12.552], [9.895, 8.949, 9.879], [0.499, 0.526, 12.564], [7.345, 6.908, 12.073], [1.971, 7.631, 7.453], [9.051, 10.724, 6.479], [12.871, 10.742, 0.186], [2.148, 9.076, 0.737], [10.405, 0.07, 12.68], [1.581, 0.087, 4.513], [10.62, 8.792, 2.713], [12.454, 6.043, 9.743], [8.206, 2.653, 6.447], [2.016, 12.959, 8.594], [3.079, 11.902, 11.856], [5.566, 9.935, 0.129], [1.458, 3.866, 4.683], [11.473, 5.139, 2.403], [6.999, 8.702, 4.85]]}}, "structure_relaxed_by_dft": {"cubic_cell_side_angstrom": 13.669, "positions_angstrom": {"As": [[1.527, 4.366, 0.897], [7.799, 12.218, 2.089], [3.016, 1.76, 1.476], [0.264, 7.201, 3.86], [3.927, 4.905, 7.822], [8.693, 12.529, 8.11], [12.78, 1.449, 2.414], [5.631, 4.569, 9.607], [6.785, 13.059, 11.622], [7.006, 0.798, 2.763], [4.315, 5.858, 0.668], [4.275, 4.135, 11.617], [5.206, 1.301, 9.198], [9.868, 1.424, 5.21], [12.02, 2.733, 5.194], [4.906, 0.062, 1.391], [3.733, 1.726, 11.229], [8.598, 2.342, 1.641], [10.143, 12.453, 2.762], [1.03, 6.299, 13.16], [4.262, 6.142, 3.136], [5.911, 5.557, 6.489], [3.508, 7.893, 10.951], [5.016, 2.075, 5.114], [1.421, 9.809, 6.883], [0.991, 0.087, 1.333], [11.946, 3.697, 7.448], [12.489, 11.992, 9.813]], "Ge": [[9.96, 11.569, 10.142], [12.523, 7.445, 1.559], [5.178, 11.016, 10.932], [5.446, 8.006, 6.476], [10.599, 0.769, 1.335], [3.841, 9.954, 6.299], [5.543, 1.078, 12.896], [5.678, 6.917, 10.309], [7.267, 2.862, 13.241], [5.744, 4.398, 4.298], [1.661, 1.504, 7.925], [8.324, 4.478, 3.693], [7.803, 1.012, 9.88], [7.106, 11.329, 5.005], [6.631, 5.333, 0.074], [3.395, 11.322, 0.527], [12.14, 8.349, 8.979], [12.543, 12.502, 12.223], [1.265, 9.369, 4.442], [9.853, 5.101, 0.467], [12.922, 3.576, 1.245], [1.091, 4.983, 9.019], [3.912, 2.489, 7.329], [2.362, 5.65, 11.11], [8.385, 12.366, 13.314], [13.639, 1.003, 6.097], [4.373, 12.608, 8.965], [11.522, 10.49, 4.493], [9.709, 4.678, 7.046], [8.933, 7.924, 7.742], [5.255, 8.534, 2.745], [12.561, 5.587, 12.209], [13.234, 6.612, 6.239], [10.478, 0.257, 7.25], [10.728, 10.608, 1.164], [1.863, 5.503, 3.118], [4.06, 8.158, 13.358], [2.86, 1.988, 3.971]], "Se": [[0.022, 10.971, 3.315], [10.831, 7.065, 12.938], [9.107, 10.111, 13.167], [9.012, 5.74, 9.005], [5.023, 12.051, 6.561], [0.96, 2.655, 9.89], [12.401, 12.661, 6.516], [13.601, 9.905, 10.146], [12.012, 8.813, 6.362], [3.581, 10.111, 3.879], [9.456, 6.189, 5.222], [6.503, 8.587, 8.653], [8.01, 6.328, 1.854], [11.18, 1.854, 8.874], [8.388, 3.042, 11.176], [12.004, 3.325, 12.728], [9.916, 9.096, 9.875], [0.586, 0.441, 12.638], [7.325, 6.972, 12.053], [1.667, 7.477, 7.377], [8.952, 10.749, 6.463], [12.879, 10.759, 0.142], [2.225, 9.051, 0.861], [10.406, 0.077, 12.644], [1.619, 0.052, 4.605], [10.648, 8.747, 2.69], [12.517, 5.763, 9.889], [8.286, 2.793, 6.455], [1.986, 12.911, 8.623], [3.08, 11.84, 11.79], [5.561, 10.024, 0.151], [1.551, 3.844, 4.799], [11.527, 5.179, 2.454], [6.954, 8.758, 4.691]]}}, "run_times": ["melt and quench on a learned NEP in LAMMPS, and an anneal on PET-MAD-S 1.6, 6 runs (100 atoms): 758 to 913 s each on 4 vCPUs (Intel Xeon).", "r²SCAN+rVV10 relaxation in VASP, 6 runs (100 atoms): 451 to 1,382 s each on 16 vCPUs (AMD EPYC, Intel Xeon).", "r²SCAN response to a field in VASP, 3 runs (100 atoms): 1,201 to 4,491 s each on 16 vCPUs (AMD EPYC, Intel Xeon).", "r²SCAN+rVV10 elastic constants in VASP, 6 runs (100 atoms): 593 to 1,053 s each on 16 vCPUs (AMD EPYC, Intel Xeon).", "HSE06 levels in VASP, 4 runs (100 atoms): 106 to 168 s each on 16 vCPUs (Intel Xeon).", "r²SCAN optical spectrum in VASP, 4 runs (100 atoms): 316 to 831 s each on 16 vCPUs (Intel Xeon).", "r²SCAN+rVV10 force constants in VASP, 2 runs (100 atoms): 390 to 430 s each on 16 vCPUs (Intel Xeon).", "r²SCAN response to a field in VASP, with no result: 100 s on 16 vCPUs (AMD EPYC)."]}